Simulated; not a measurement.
{"material": "amorphous Be₂Nb₂O₇ on 4H-SiC", "family": "amorphous insulators on GaN and silicon carbide", "design": {"channel": "4H-SiC", "host": "Nb", "guest": "Be", "share": 0.5, "nitrogen": 0}, "what": "one cell of amorphous Be₂Nb₂O₇", "formula": "Be20Nb20O70", "method": "Quenched from the melt with the learned potential PET-MAD, which also gave the vibrations, and relaxed with its cell in r²SCAN (our DFT code). The gap with vibrations is from one snapshot, so its difference from the gap at rest is noisy. A gap is at Γ. It passes over one filled level for every 20 anions, and up to as many empty ones that are spread over fewer than ten atoms. The number of empty levels that are passed over is 2 in r²SCAN, 2 in HSE06, and in dielectric-dependent PBE0 2 at rest and 3 in the snapshot. So those four gaps may not all end on the same level. With 2 empty levels passed over in each, and the same filled ones, the gaps would be 3.74, 4.84, 5.96 and 5.51 eV. Our DFT code is version 0.2.0, and VASP is version 6.6.1, in our patched build r10. PET-MAD gives forces in two ways, as the gradient of its energy and by a quicker direct prediction, which needn't agree with it. This cell was quenched with the gradient, and the glasses in the method's own check against measurements with the direct forces. The optical permittivity is from r²SCAN in VASP.", "check_against_measurements": {"summary": "Barriers for holes were compared with 18 photoemission values from three groups, mostly of simple oxides on GaN. A change of insulator within one group's values was 0.63 eV off, against 1.03 eV for predicting no change, but among the metal oxides alone it was hardly better than predicting no change. Barriers for electrons failed the same check (1.6 eV off, no better than no change), and oxynitrides, the interface's own dipole and the other properties are unchecked.", "properties": {"barrier for holes": {"bar": "missed, with an error in a change of 0.63 eV, where 0.5 was allowed and predicting no change gives 1.03", "least_change_taken_as_resolved": "0.65 eV"}}, "failed": {"barrier for electrons": "an error in a change of 1.63 eV, against a bar of 0.50 and 1.60 for predicting no change"}}, "known_limit": "Against 12 measured cases on GaN and SiC, ten of this method's conduction edges were within about 0.8 eV, as often high as low. MgO's was about 3 eV too low, and that of an oxide of Al and Ti 1.5 eV too high. So a change in the barrier for electrons between insulators was no better than predicting none.", "caveats": ["By our own rule, a cell is partly crystallised if its cations' strongest Bragg peak is over half a perfect crystal's. Glassy ones have 0.15 to 0.4 of it, and some lie between.", "The hybrid's gaps of these glasses can miss those of real films by about 2 eV either way. Silica's is 9.9 eV against a measured 8.9 (Afanas'ev and Stesmans, 2000), and MgO's barriers on GaN are 2.3 eV for holes and 0.1 for electrons, against a measured 1.2 and 2.8 (Supardan and colleagues, 2019)."], "quench_ps": 14.4, "partly_crystallised": false, "density_g_cm3": 3.502, "optical_permittivity_zz": 3.474, "gap_ev": {"r2scan": 3.741, "hse06": 4.837, "dielectric_dependent_pbe0": 5.965, "dielectric_dependent_pbe0_with_vibrations": 5.576}, "cations": {"Be": {"anions_around": 3.55, "median_bond_angstrom": 1.598}, "Nb": {"anions_around": 5.55, "median_bond_angstrom": 1.954}}, "largest_force_left_ev_angstrom": 0.39, "structure_from_learned_potential": {"lattice_angstrom": [[11.911, 0.0, 0.0], [0.0, 11.911, 0.0], [0.0, 0.0, 11.911]], "sites_fractional": [["O", 0.4957, 0.0564, 0.9031], ["Nb", 0.8353, 0.9605, 0.1319], ["O", 0.8265, 0.552, 0.2446], ["O", 0.9417, 0.8873, 0.0559], ["O", 0.2691, 0.9212, 0.0179], ["Nb", 0.5908, 0.5186, 0.9392], ["Nb", 0.3008, 0.6981, 0.314], ["Nb", 0.143, 0.0659, 0.5265], ["Nb", 0.0249, 0.2683, 0.3952], ["O", 0.7085, 0.5285, 0.0378], ["Be", 0.2433, 0.7955, 0.003], ["O", 0.9993, 0.8966, 0.8314], ["O", 0.6797, 0.2146, 0.9357], ["O", 0.2695, 0.1287, 0.8955], ["O", 0.4089, 0.2841, 0.8224], ["O", 0.0391, 0.1357, 0.798], ["Be", 0.4396, 0.6905, 0.0123], ["O", 0.3584, 0.8405, 0.3303], ["O", 0.5055, 0.381, 0.966], ["O", 0.0197, 0.6631, 0.8241], ["Be", 0.7518, 0.2975, 0.4281], ["Be", 0.3321, 0.9505, 0.3887], ["Be", 0.2312, 0.4491, 0.7665], ["O", 0.8334, 0.0629, 0.8698], ["O", 0.3854, 0.0028, 0.6912], ["O", 0.0789, 0.3293, 0.0069], ["O", 0.4568, 0.3289, 0.4324], ["Be", 0.8026, 0.1732, 0.9315], ["O", 0.9655, 0.3634, 0.7998], ["O", 0.4096, 0.6084, 0.2614], ["Nb", 0.3052, 0.293, 0.4782], ["Be", 0.3658, 0.3073, 0.1206], ["O", 0.2051, 0.3145, 0.7682], ["O", 0.0575, 0.1092, 0.3991], ["O", 0.5169, 0.7899, 0.0352], ["Nb", 0.9176, 0.0131, 0.7493], ["O", 0.5952, 0.5024, 0.2387], ["Be", 0.9505, 0.5971, 0.2832], ["O", 0.6174, 0.9798, 0.6148], ["O", 0.0194, 0.2873, 0.2315], ["Be", 0.7166, 0.4994, 0.2852], ["O", 0.0021, 0.6211, 0.3979], ["O", 0.8761, 0.2724, 0.4173], ["O", 0.2301, 0.9563, 0.4667], ["Nb", 0.5759, 0.2774, 0.8416], ["Be", 0.5901, 0.7497, 0.7787], ["Be", 0.2709, 0.5785, 0.9514], ["Be", 0.7099, 0.9276, 0.3519], ["O", 0.2955, 0.3471, 0.0224], ["O", 0.0189, 0.6324, 0.5985], ["O", 0.5888, 0.1691, 0.7186], ["Nb", 0.7206, 0.8265, 0.5596], ["O", 0.6356, 0.7456, 0.6601], ["Be", 0.3744, 0.3839, 0.9209], ["Nb", 0.8633, 0.5732, 0.0761], ["O", 0.9001, 0.1029, 0.1526], ["O", 0.3973, 0.0593, 0.3537], ["O", 0.1418, 0.1119, 0.0917], ["O", 0.0484, 0.0005, 0.6248], ["O", 0.5708, 0.6454, 0.8534], ["O", 0.8573, 0.702, 0.9858], ["O", 0.3727, 0.1773, 0.138], ["O", 0.1984, 0.6967, 0.2036], ["Nb", 0.5185, 0.0163, 0.7432], ["Be", 0.0546, 0.6034, 0.7194], ["O", 0.8517, 0.1427, 0.6529], ["O", 0.808, 0.8906, 0.2626], ["O", 0.7734, 0.9989, 0.4593], ["O", 0.2331, 0.6343, 0.4499], ["O", 0.3097, 0.4899, 0.8602], ["Nb", 0.4968, 0.0783, 0.2388], ["O", 0.1191, 0.7513, 0.0139], ["Be", 0.2945, 0.2307, 0.8211], ["Nb", 0.7271, 0.0954, 0.5696], ["O", 0.058, 0.4212, 0.4401], ["O", 0.919, 0.4676, 0.99], ["Nb", 0.9923, 0.7749, 0.9273], ["O", 0.2571, 0.4254, 0.538], ["O", 0.6746, 0.2156, 0.4891], ["O", 0.1486, 0.5174, 0.6899], ["O", 0.271, 0.168, 0.5687], ["Nb", 0.1268, 0.5401, 0.5151], ["O", 0.621, 0.0031, 0.2804], ["O", 0.0011, 0.6117, 0.161], ["Be", 0.4765, 0.53, 0.1779], ["O", 0.8376, 0.7353, 0.5204], ["Nb", 0.5563, 0.9283, 0.9891], ["O", 0.8983, 0.2435, 0.9855], ["O", 0.6993, 0.9598, 0.0421], ["O", 0.5784, 0.222, 0.2396], ["O", 0.3209, 0.6996, 0.967], ["O", 0.213, 0.2751, 0.3624], ["Nb", 0.0565, 0.2663, 0.7265], ["Be", 0.9435, 0.673, 0.5], ["Nb", 0.2896, 0.0731, 0.034], ["Be", 0.1249, 0.6362, 0.1085], ["O", 0.6982, 0.3959, 0.3663], ["Be", 0.961, 0.355, 0.9352], ["O", 0.0621, 0.2419, 0.5678], ["O", 0.6498, 0.8329, 0.4246], ["O", 0.4278, 0.3936, 0.1997], ["O", 0.5677, 0.8729, 0.8283], ["O", 0.4805, 0.5733, 0.0508], ["Nb", 0.0158, 0.2081, 0.0975], ["Be", 0.1823, 0.4096, 0.0257], ["O", 0.6399, 0.4158, 0.8101], ["O", 0.8196, 0.9216, 0.6718], ["Nb", 0.545, 0.3579, 0.3045], ["O", 0.1797, 0.5381, 0.0357], ["O", 0.4578, 0.9936, 0.1067]]}, "structure_after_r2scan": {"lattice_angstrom": [[12.053, -0.557, -0.248], [-0.557, 11.616, -0.373], [-0.248, -0.373, 10.738]], "sites_fractional": [["O", 0.4956, 0.07, 0.8491], ["Nb", 0.8212, 0.9765, 0.0804], ["O", 0.825, 0.6033, 0.2514], ["O", 0.9242, 0.8744, 0.0565], ["O", 0.3166, 0.9256, 0.9715], ["Nb", 0.5455, 0.4937, 0.9307], ["Nb", 0.311, 0.7371, 0.3498], ["Nb", 0.1309, 0.0746, 0.5044], ["Nb", 0.0538, 0.2756, 0.3673], ["O", 0.674, 0.4999, 0.0314], ["Be", 0.265, 0.7988, 0.9784], ["O", 0.0173, 0.8648, 0.8362], ["O", 0.6956, 0.1998, 0.85], ["O", 0.2978, 0.1595, 0.8985], ["O", 0.4075, 0.248, 0.7153], ["O", 0.0529, 0.1189, 0.8433], ["Be", 0.4525, 0.6821, 0.995], ["O", 0.3751, 0.888, 0.3359], ["O", 0.4727, 0.3338, 0.947], ["O", 0.0155, 0.6277, 0.8476], ["Be", 0.8037, 0.3424, 0.4338], ["Be", 0.3454, 0.9773, 0.446], ["Be", 0.247, 0.4367, 0.7341], ["O", 0.845, 0.0174, 0.8846], ["O", 0.4021, 0.946, 0.5792], ["O", 0.0751, 0.3396, 0.9839], ["O", 0.4878, 0.3465, 0.4855], ["Be", 0.8153, 0.149, 0.8509], ["O", 0.9775, 0.4022, 0.785], ["O", 0.4078, 0.6388, 0.2975], ["Nb", 0.3463, 0.2711, 0.544], ["Be", 0.3566, 0.3215, 0.1686], ["O", 0.1933, 0.3059, 0.7735], ["O", 0.0303, 0.1108, 0.3736], ["O", 0.5135, 0.8006, 0.0485], ["Nb", 0.9434, 0.9713, 0.7554], ["O", 0.6005, 0.5531, 0.3042], ["Be", 0.9554, 0.6425, 0.2704], ["O", 0.6558, 0.9514, 0.633], ["O", 0.0788, 0.2697, 0.1972], ["Be", 0.7327, 0.5684, 0.3523], ["O", 0.0021, 0.6371, 0.4055], ["O", 0.9146, 0.3225, 0.3767], ["O", 0.2103, 0.9635, 0.4424], ["Nb", 0.5592, 0.2459, 0.8047], ["Be", 0.5448, 0.7287, 0.7652], ["Be", 0.2733, 0.5729, 0.9486], ["Be", 0.703, 0.9502, 0.3483], ["O", 0.2819, 0.3567, 0.0639], ["O", 0.9739, 0.5697, 0.6086], ["O", 0.5779, 0.1451, 0.6426], ["Nb", 0.7175, 0.7849, 0.5573], ["O", 0.6036, 0.7158, 0.6433], ["Be", 0.3449, 0.3675, 0.9452], ["Nb", 0.8245, 0.5655, 0.0728], ["O", 0.9069, 0.1213, 0.1173], ["O", 0.4007, 0.1111, 0.4223], ["O", 0.1431, 0.0779, 0.0654], ["O", 0.0351, 0.0032, 0.6175], ["O", 0.5298, 0.6367, 0.8607], ["O", 0.8341, 0.678, 0.9616], ["O", 0.3532, 0.1882, 0.1795], ["O", 0.1954, 0.7037, 0.2401], ["Nb", 0.5161, 0.9831, 0.6901], ["Be", 0.0229, 0.53, 0.7396], ["O", 0.8602, 0.1301, 0.7015], ["O", 0.7712, 0.9375, 0.2274], ["O", 0.7771, 0.0384, 0.4506], ["O", 0.2381, 0.6784, 0.499], ["O", 0.3245, 0.4733, 0.8643], ["Nb", 0.4879, 0.1045, 0.2811], ["O", 0.1456, 0.7704, 0.0245], ["Be", 0.282, 0.2028, 0.7617], ["Nb", 0.7366, 0.1208, 0.5829], ["O", 0.1283, 0.4374, 0.4194], ["O", 0.8926, 0.4428, 0.0245], ["Nb", 0.997, 0.7472, 0.9572], ["O", 0.3066, 0.4072, 0.6031], ["O", 0.7524, 0.2673, 0.5322], ["O", 0.1519, 0.5202, 0.6892], ["O", 0.2468, 0.1393, 0.629], ["Nb", 0.1191, 0.5668, 0.5212], ["O", 0.5929, 0.0158, 0.3237], ["O", 0.9953, 0.6507, 0.1323], ["Be", 0.4796, 0.5542, 0.2217], ["O", 0.7879, 0.651, 0.4872], ["Nb", 0.5184, 0.9365, 0.9804], ["O", 0.9085, 0.2382, 0.9151], ["O", 0.6668, 0.9828, 0.0071], ["O", 0.5826, 0.2434, 0.2734], ["O", 0.3301, 0.6959, 0.9503], ["O", 0.2149, 0.2316, 0.4323], ["Nb", 0.0382, 0.2587, 0.7479], ["Be", 0.9106, 0.6224, 0.5049], ["Nb", 0.2951, 0.0806, 0.0352], ["Be", 0.1348, 0.6544, 0.1136], ["O", 0.7298, 0.4334, 0.3889], ["Be", 0.9537, 0.3724, 0.929], ["O", 0.0415, 0.2443, 0.5794], ["O", 0.6703, 0.8303, 0.4105], ["O", 0.4427, 0.412, 0.2397], ["O", 0.5108, 0.8532, 0.8031], ["O", 0.4719, 0.5669, 0.0697], ["Nb", 0.0302, 0.185, 0.0347], ["Be", 0.1753, 0.418, 0.047], ["O", 0.604, 0.4029, 0.7878], ["O", 0.8449, 0.8613, 0.6531], ["Nb", 0.5692, 0.393, 0.3519], ["O", 0.1814, 0.5475, 0.041], ["O", 0.4596, 0.0375, 0.1079]]}, "run_times": ["r²SCAN and HSE06 on the channel's crystal in our DFT code (8 atoms): 8 s on 16 vCPUs (Intel Xeon).", "melt and quench of the insulator on the channel with PET-MAD, 10 runs (290 atoms): 595 to 2,209 s each on 16 vCPUs (AMD EPYC, Intel Xeon).", "r²SCAN relaxation of the stack in our DFT code, 10 runs (386 atoms): 203 to 293 s each on 16 vCPUs (Intel Xeon).", "melt, quench and vibrations of the glass with PET-MAD, on its energy's gradient, 6 runs (110 atoms): 6,662 to 7,071 s each on 4 vCPUs (AMD EPYC).", "r²SCAN relaxation of the glass in our DFT code, 6 runs (110 atoms): 147 to 1,696 s each on 16 vCPUs (AMD EPYC, Intel Xeon).", "levels of the glass in our DFT code, once with HSE06 and twice with dielectric-dependent PBE0, 6 runs (110 atoms): 192 to 618 s each on 16 vCPUs (AMD EPYC)."]}